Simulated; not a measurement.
{"formula": "Cd2GeO4", "space_group": "Pnma", "property": "the band gap in LAK, TASK, mTASK or HLE17, semilocal stand-ins for a hybrid", "method": {"name": "a meta-GGA made for gaps, starting from the crystal as relaxed in r²SCAN", "program": "VASP 6.6.1", "settings": {"functional": "LAK"}, "run_in": "LAK", "in_general": "Each meta-GGA is self-consistent on the ground state's structure and magnetic order, without spin–orbit coupling. Against measured gaps, our mean signed errors for s–p semiconductors and for insulators over 4.5 eV were: TASK +0.1 and −0.5 eV, mTASK +0.4 and +0.5, LAK −0.2 and −2.4, HLE17 −0.3 and −1.7, and r²SCAN −0.6 and −2.5. All were low for oxides with empty d shells, and TASK averaged −0.7 in oxides and fluorides. VASP gives the levels, and our own scripts find the band edges. Any check in GPAW calls Libxc through a wrapper of our own for LAK and HLE17, and makes some of its PAW files afresh."}, "structure": {"cell": {"a": 11.179, "b": 6.597, "c": 5.22}, "sites": [["Cd", "4a", 0, 0, 0], ["Cd", "4c", 0.2197, 0.25, 0.4883], ["Ge", "4c", 0.4017, 0.25, 0.933], ["O", "4c", 0.0471, 0.25, 0.7105], ["O", "4c", 0.4038, 0.25, 0.2668], ["O", "8d", 0.1652, 0.539, 0.2801]], "relaxed_in": "r²SCAN", "starting_structure": "a measured one from the Crystallography Open Database"}, "values": {"band_gap_in_LAK_in_eV": 1.9, "excess_of_the_least_direct_gap_over_the_band_gap_in_LAK_in_eV": 0}, "notes_on_the_results": {"notes": ["Band gap in LAK, by VASP, on the structure that r²SCAN gave: 1.90 eV, direct, at Γ.", "Band gap in r²SCAN itself, by our DFT code in the ground state: 1.75 eV, direct, at Γ."]}, "run_times": {"this_calculation": ["VASP, LAK ground state and band-edge search (28 atoms, 24 k-points): 12 min on 16 vCPUs (Intel Xeon)."]}}